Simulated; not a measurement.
{"formula": "NdBr3", "space_group": "Cmcm", "property": "lattice thermal conductivity", "of": {"temperature_K": 600}, "method": {"name": "the phonons' Boltzmann equation with three-phonon, four-phonon and isotope scattering, and wave-like tunnelling between branches, on forces from r²SCAN+rVV10", "program": "Our DFT code, phono3py 4.13 and FourPhonon 1.3, with our own scripts for the force constants", "known_error": "In our test of r²SCAN+rVV10 near 300 K on 14 crystals of layers or chains, and none of molecules, it was typically a factor of 1.4 from the measured value, and mostly too high."}, "notes": ["The conductivity is a mean over directions, for the perfect lattice as it is at 0 K, whether or not that survives to this temperature.", "The force constants were fitted to the forces in 140 randomly displaced supercells, with Born charges found by perturbation theory in our DFT code with r²SCAN.", "Across weak bonds the value is the least sure: in three layered crystals, other random supercells moved it by 11 to 24%, and the ratio of the best direction to the worst by up to 37%.", "The strongest bonds set the cubic forces' share, which says little of a loosely held atom.", "The carriers' medians are weighted by the heat that each mode carries, and that of the free path needn't be the product of the other two. These medians follow whichever modes still carry the heat, so more scattering can raise them.", "The carriers' speed along a direction is only its part that way, and the figures that name no direction are of the mean.", "Branches are counted from the lowest at each wavevector.", "The phonons' mesh has 1,190 wavevectors, and a listed mode's share of the heat is that of all its equivalent wavevectors together. The modes nearest Γ also stand for the longer waves that the mesh misses, so their shares, and those of the lowest frequencies, depend on the mesh.", "Tunnelling between branches is in the conductivity, and is left out of the shares of the heat and of the medians.", "The 4f levels of Nd, which scatter phonons and hold heat in a real crystal, are left out.", "An element's sites are numbered in the order in which the structure lists them.", "Wavevectors q are in the reciprocal axes of the conventional cell. After ≡ comes the shortest equivalent one.", "Our tests of these vibrations against measurement had no crystal with a partly filled 4f shell in the core.", "The remaining notes are on the crystal's structure and ground state.", "Nd is calculated as trivalent, with its 4f electrons held in the core, so their moment and levels are left out. Its PAW file is pslibrary's, regenerated with an added f projector that was set by agreement with VASP.", "The gap in r²SCAN+rVV10 is usually too narrow, but the 4f levels that are left out, above all Pr's and Tb's, can really lie inside a wide gap, and make the real one narrower still."], "caution": "Some of these results are doubtful; see the notes after them.", "values": {"conductivity_W_per_m_K": 1.0, "conductivity_by_axis_W_per_m_K": {"a": 1.5, "b": 0.36, "c": 1.2}, "isotopically_pure_conductivity_W_per_m_K": 1.1, "conductivity_in_100_nm_grains_W_per_m_K": 0.91, "conductivity_by_axis_within_one_100_nm_grain_W_per_m_K": {"a": 1.3, "b": 0.28, "c": 1.1}, "frequency_below_which_heat_is_carried_in_100_nm_grains_cm-1": {"50%": 45, "90%": 120}, "percent_of_heat_by_the_lowest_three_branches_in_100_nm_grains": 58, "lattice_thermal_diffusivity_mm2_per_s": 0.76, "isochoric_heat_capacity_MJ_per_m3_K": 1.38, "heat_carriers": {"median_free_path_nm": 6.0, "median_speed_km_per_s": 1.6, "median_lifetime_ps": 3.7, "percent_of_heat_capacity_that_carries_half_the_heat": 3.0}, "heat_carriers_along_the_best_direction": {"median_speed_km_per_s": 1.6, "median_lifetime_ps": 3.8, "percent_of_heat_capacity_that_carries_half_the_heat": 1.5}, "heat_carriers_along_the_worst_direction": {"median_speed_km_per_s": 1.1, "median_lifetime_ps": 13, "percent_of_heat_capacity_that_carries_half_the_heat": 0.2}, "frequency_below_which_heat_is_carried_cm-1": {"50%": 40, "90%": 112}, "percent_of_heat_by_frequency_cm-1": {"0 to 20": 21, "20 to 40": 30, "40 to 60": 19, "60 to 80": 12, "80 to 100": 7, "100 to 120": 3, "120 to 140": 3, "140 to 160": 4, "over 160": 2}, "percent_of_heat_by_branch": {"1": 20, "2": 17, "3": 26, "4": 8, "5": 7, "6": 4, "7 to 24": 18}, "modes_that_carry_the_most_heat": [{"branch": 3, "at": "q = (1/17, 0, 0)", "equivalent_wavevectors": 2, "frequency_cm-1": 18, "speed_km_per_s": 3.6, "lifetime_ps": 50, "percent_of_heat": 3.6}, {"branch": 3, "at": "q = (1/17, 1/5, 0)", "equivalent_wavevectors": 4, "frequency_cm-1": 21, "speed_km_per_s": 3.2, "lifetime_ps": 20, "percent_of_heat": 2.1}, {"branch": 3, "at": "q = (0, 1/5, 0)", "equivalent_wavevectors": 2, "frequency_cm-1": 11, "speed_km_per_s": 2.1, "lifetime_ps": 62, "percent_of_heat": 1.7}, {"branch": 3, "at": "q = (1/17, 1/5, 1/7)", "equivalent_wavevectors": 8, "frequency_cm-1": 28, "speed_km_per_s": 3.4, "lifetime_ps": 7.4, "percent_of_heat": 1.6}, {"branch": 1, "at": "q = (1/17, 1/5, 0)", "equivalent_wavevectors": 4, "frequency_cm-1": 10, "speed_km_per_s": 1.4, "lifetime_ps": 55, "percent_of_heat": 1.1}, {"branch": 2, "at": "q = (1/17, 0, 0)", "equivalent_wavevectors": 2, "frequency_cm-1": 11, "speed_km_per_s": 2.2, "lifetime_ps": 42, "percent_of_heat": 1.1}, {"branch": 3, "at": "q = (1/17, 0, 1/7)", "equivalent_wavevectors": 4, "frequency_cm-1": 26, "speed_km_per_s": 3.6, "lifetime_ps": 7.7, "percent_of_heat": 1.0}, {"branch": 3, "at": "q = (0, 1/5, 1/7)", "equivalent_wavevectors": 4, "frequency_cm-1": 21, "speed_km_per_s": 3.3, "lifetime_ps": 8.6, "percent_of_heat": 1.0}], "heat_capacity_weighted_anharmonic_linewidth_percent_of_frequency": 5.1, "cubic_forces_at_classical_thermal_displacements_percent_of_harmonic": 26, "four_phonon_percent_of_heat_carrying_phonons_scattering": 13, "tunnelling_percent_of_conductivity": 13}, "structure": {"cell": {"a": 4.113, "b": 12.658, "c": 9.165}, "sites": [["Nd", "4c", 0, 0.2433, 0.25], ["Br", "4c", 0, 0.5801, 0.25], ["Br", "8f", 0, 0.1447, 0.5648]], "relaxed_in": "r²SCAN+rVV10", "starting_structure": "a calculated one from the Materials Project"}, "ground_state": {"method": "r²SCAN+rVV10", "program": "our DFT code", "energy_above_hull_meV_per_atom": 0, "magnetic_order_without_4f_moments": "none"}, "notes_on_the_results": {"notes": ["The conductivity would be 14% higher without four-phonon scattering, and 2% lower in the relaxation-time approximation.", "Our own correction for the longest sound waves, which phono3py's mesh samples poorly, gives 7% of the conductivity.", "The grains' walls are taken to scatter every phonon. The conductivity in grains includes 0.14 W/(m K) of tunnelling, which was calculated again with the walls' scattering added to the modes' widths. The values by axis within one grain include tunnelling.", "Tunnelling isn't calculated again for the mean values without four-phonon scattering and with one isotope of each element, but is held at 0.13 W/(m K).", "By the fitted force constants, the lowest optical mode at Γ is 55 cm⁻¹, moving the atoms mostly along b, with 58% of its kinetic energy on Nd and 42% on Br (29% on Br1 and 13% on Br2); and the lowest mode of the waves that double the cell, at the zone-boundary point q = (1, 0, 0) ≡ (0, 1, 0), is 21 cm⁻¹, moving the atoms mostly along c, with 59% of its kinetic energy on Br (39% on Br2 and 21% on Br1) and 41% on Nd. Under 40 cm⁻¹ the fit can be off by tens of cm⁻¹, and can hide a weak instability. A mode can be low because its atoms are heavy, so these shares needn't show which atom is held most loosely.", "At 600 K its phonons are strongly damped. Heat then also shifts their frequencies, which is left out, and can change the value by a third or more.", "A separate calculation of its harmonic spectrum, by frozen waves, found no imaginary mode at its own wavevectors."]}, "run_times": {"this_property": ["Drawing of randomly displaced supercells: 1 s on 4 vCPUs (Intel Xeon).", "Our DFT code, r²SCAN+rVV10 single point, 68 runs: from 6 s (32 atoms, 6 k-points) to 15 s (40 atoms, 4 k-points) on 16 vCPUs (AMD EPYC), summing to 11 min.", "Our DFT code, r²SCAN+rVV10 single point, 76 runs: from 11 s (24 atoms, 4 k-points) to 25 s (40 atoms, 3 k-points) on 4 vCPUs (AMD EPYC), summing to 20 min.", "Our DFT code, r²SCAN DFPT permittivity and Born charges with their ground state (8 atoms, 48 k-points, 192-point k-mesh for the field's response in a reduced basis, 320-point k-mesh for the sum of the electric susceptibility): 61 s on 16 vCPUs (AMD EPYC).", "phono3py and FourPhonon, phonon Boltzmann transport with three-phonon scattering and randomly sampled four-phonon processes, after a fit of force constants to given forces (8 atoms, 1,190 three-phonon q-points): 4.3 min on 16 vCPUs (AMD EPYC).", "Together these used 5.6 vCPU-hours."]}}